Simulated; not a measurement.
{"formula": "Pd6BeSb2", "space_group": "P-62m", "property": "relaxed structure and formation energy", "method": {"name": "r²SCAN", "program": "dft", "known_error": "On compounds other than oxides and halides in our tests, it missed measured formation enthalpies by 0.06 eV per atom and volumes by 1.6% on average. Its competing phases and elements may have used any of our builds. Put on one zero, their energies agreed within 0.13 meV per atom in nine of ten, but about one magnetic run in fifty ended in another state."}, "notes": ["A learned potential took the relaxation's first steps, and DFT finished it. No distortion of lower symmetry was looked for, except any that an order of spins or orbitals brings, so the crystal may be unstable against one.", "The values with spin–orbit coupling rest on a further run, with no atom moved. All the others leave it out.", "The hull is built from a list of measured and predicted phases of these elements, in the same method. Most of those were relaxed by a learned potential and then loosely by DFT, which in a few left the potential's cell as it was.", "In our tests the cohesive energies of 22 transition metals missed by 0.4 eV per atom on average, and a compound carries its elements' errors in proportion.", "The states at the Fermi level are averaged over about 0.1 eV.", "A label such as Pd1 counts that element's sites, in the structure's order.", "The formation energy is relative to fcc Pd (ferromagnetic in r²SCAN, unlike the real metal; the moments lower that metal by about 10 meV per Pd atom), hcp Be and rhombohedral Sb.", "Our list of phases has no other structure of this formula, so none was compared."], "structure": {"cell": {"a": 6.852, "c": 3.478}, "sites": [["Pd", "3f", 0.3774, 0, 0], ["Pd", "3g", 0.7586, 0, 0.5], ["Be", "1a", 0, 0, 0], ["Sb", "2d", "1/3", "2/3", 0.5]], "relaxed_in": "r²SCAN", "before_relaxation": {"source": "a calculated one from the Alexandria database", "space_group": "P-62m", "cell": {"a": 6.923, "c": 3.482}, "sites": [["Pd", "3f", 0.3777, 0, 0], ["Pd", "3g", 0.7583, 0, 0.5], ["Be", "1a", 0, 0, 0], ["Sb", "2d", "1/3", "2/3", 0.5]]}}, "values": {"formation_energy_eV_per_atom": -0.472, "energy_above_hull_meV_per_atom": 7, "cohesive_energy_eV_per_atom": 4.19, "band_gap_eV": 0.0, "states_at_fermi_level_per_eV_per_atom": 0.26, "unenhanced_sommerfeld_coefficient_mJ_per_K2_per_mol_of_atoms": 0.61, "density_g_per_cm3": 10.47, "volume_Å3_per_atom": 15.71, "magnetic_order": "none", "formation_energy_with_spin_orbit_eV_per_atom": -0.465, "band_gap_with_spin_orbit_eV": 0.0, "states_at_fermi_level_with_spin_orbit_per_eV_per_atom": 0.26, "dimensions_of_bonding": 3, "is_polar": false, "nearest_neighbours_Å": {"Pd–Be": 2.4, "Pd–Sb": 2.66}, "neighbours": {"Pd1": "1 Be at 2.59 Å, 4 Sb at 2.76 Å and 6 Pd (4 at 2.86 and 2 at 3.14 Å)", "Pd2": "2 Be at 2.40 Å (93° apart), 2 Sb at 2.66 Å and 8 Pd (4 at 2.86, 2 at 2.87 and 2 at 3.14 Å)", "Be": "9 Pd (6 at 2.40 and 3 at 2.59 Å) [tricapped trigonal prism]", "Sb": "9 Pd (3 at 2.66 and 6 at 2.76 Å)"}, "shortest_distances_of_other_pairs_Å": {"Be–Be": 3.48, "Sb–Sb": 3.48}, "lowest_mixture_of_other_formulas": [{"formula": "Pd8Sb3", "space_group": "R-3c", "share_of_atoms": 0.458, "formation_energy_eV_per_atom": -0.45, "structure_is_from": "the Materials Project"}, {"formula": "Pd2Sb", "space_group": "Cmc2_1", "share_of_atoms": 0.292, "formation_energy_eV_per_atom": -0.446, "structure_is_from": "the Materials Project"}, {"formula": "Pd5Be4", "space_group": "I4/mmm", "share_of_atoms": 0.25, "formation_energy_eV_per_atom": -0.569, "structure_is_from": "our own calculations"}], "energy_above_that_mixture_meV_per_atom": 7}, "notes_on_the_results": {"notes": ["The relaxed crystal is itself among the listed phases, one from Alexandria.", "No lower state came from starting with parallel spins.", "Its electrons could fill whole bands, but these overlap the next by at least 1.63 eV."]}, "run_times": {"relaxation_and_ground_state": ["The learned potential PET-MAD, first guess at the structure, which DFT may not use (9 atoms): 11 s on 4 vCPUs (Intel Xeon).", "r²SCAN single point, 5 runs (9 atoms): from 11 s (250 k-points, light settings) to 24 s (896 k-points) on 4 vCPUs, summing to 87 s.", "r²SCAN relaxation (9 atoms, 396 k-points, 5 steps): 28 s on 4 vCPUs (Intel Xeon 6975P-C).", "r²SCAN single point with band energies (9 atoms, 396 k-points, bands at 158 k-points): 50 s on 4 vCPUs (Intel Xeon Platinum 8488C).", "r²SCAN single point with density of states (9 atoms, 225 k-points, 1,800-point k-mesh for the density of states): 25 s on 4 vCPUs (Intel Xeon 6975P-C).", "r²SCAN+SOC single point with density of states (9 atoms, 225 k-points, 1,800-point k-mesh for the density of states): 5 s on one H100 GPU.", "Together these used 13 vCPU-minutes and 5 s of an H100."]}}